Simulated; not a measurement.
{"material": "amorphous SiO₂/largely crystalline HfO₂ with an oxide layer of 75% Li and 25% Sc", "family": "dipole layers between amorphous silica and largely crystalline hafnia", "design": {"dopant": "Li", "codopant": "Sc", "share": 25}, "added_cations_1e14_per_cm2": {"Li": 5.44, "Sc": 1.81}, "method": "Learned potentials made this structure. NEP89 quenched the two films, and PET-MAD relaxed them, and then, with every mass set to 25 u, melted the middle of the stack at 5000 K, held it at 3200 K for 4.5 ps, cooled it to 1400 K in 9 ps and then to 100 K, and relaxed it. r²SCAN at 500 eV (PAW, Γ point, dipole correction) then relaxed it for up to 12 steps, towards 0.12 eV/Å. Atoms tagged 0 stayed where the potentials put them, and those tagged 2 moved as one body. The undoped stacks' and crystalline oxides' values were calculated beforehand in the DFT code, with the same PAW files. A threshold shift is the vacuum step of a blank, which is the same stack with a layer of HfO₂, less this stack's.", "check_against_measurements": "This method missed its check: for six elements, differences between mean shifts were 0.32 V off, where 0.25 was allowed and predicting no change gives 0.44. That supports a large change's direction, and not its size. The other quantities are unchecked. No measured shift was compared for Li. Measured with Sc alone, in other stacks: −0.05 V for a whole film of its oxide, with fixed charge taken out (Adachi et al., ECS Transactions 11(4), 157, 2007).", "limits": "There is no silicon channel, gate metal or fixed charge, and the layer was put at the interface by hand. The potentials have no explicit long-range electrostatics. PET-MAD's energies favour large dipoles more than r²SCAN's do, so it probably exaggerates differences between layers. The slab's free faces can set its gap. The melt's height is fixed by an assumed volume for each oxide, which the added thickness mostly repeats.", "note": "This is one small glass. Its step scatters from glass to glass by 0.6 to 1.2 V, depending on the layer, so only the mean of many is a prediction. A state's shares are as the DFT code divides it among the atoms, and another division would give other shares.", "zero_of_the_shifts": "The blank only adds HfO₂ to HfO₂, which should shift nothing, yet its vacuum step lies 0.26 ± 0.05 V from that of the stack with no layer, for an unknown cause. So the zero of these shifts is unsure by about that much, and those from the blank were mostly more negative than the measured ones.", "threshold_shift_of_all_cells_V": {"mean": -0.676, "standard_error": 0.066, "cells": 127, "mean_from_the_stack_with_no_layer": -0.414}, "r2SCAN": {"vacuum_step_hafnia_less_silica_eV": -0.967, "slab_gap_eV": 4.186, "highest_filled_state_shares": {"O": 0.95, "Si": 0.01, "Hf": 0.04, "Li": 0.0, "Sc": 0.0}, "lowest_empty_state_shares": {"O": 0.39, "Si": 0.0, "Hf": 0.61, "Li": 0.0, "Sc": 0.0}, "threshold_shift_V": -0.328, "largest_force_left_eV_per_angstrom": 0.093, "dopants": {"Li": {"effective_coordination_number": 2.94, "oxygen_bond_angstrom": 1.943, "share_of_its_oxygens_on_Si": 0.88, "share_of_its_oxygens_on_Hf": 0.41}, "Sc": {"effective_coordination_number": 4.7, "oxygen_bond_angstrom": 2.048, "share_of_its_oxygens_on_Si": 0.62, "share_of_its_oxygens_on_Hf": 0.38}}, "Si_O_Si_bridges": 39, "oxygens_on_one_Si": 18, "O_O_bonds": 0}, "structure_from_the_learned_potentials": {"cell_angstrom": [10.5, 10.5, 28.0], "elements": "O O Si O O O O Si O O O Si O O O Si O Si Si O O O O O O O Si O Si Si O O O Si O O Si O Si O Si O O O O Si O O Si O Si O O O O Si O O Si O O Si Si O O Si Si O Si Si O O O O Hf O O O O O O O O O Hf Hf O Hf Hf O O Hf O Hf O O O Hf O Hf Hf O O O O O O Hf Hf O O O Hf Hf O O Hf O Hf O O Hf O O O Hf O O O O Hf Hf O Hf O O O Hf O O O O Hf Hf O O Li O O Sc Li Sc Li Li Li O O Li", "tags": "10001001100001100100101100100110101011111001100111110011100001001111001122121112221222121112211211212121222122111212121122221221111222112111212111111111111111", "positions_angstrom": [[6.357, 9.161, 10.011], [10.329, 9.98, 5.548], [3.38, 1.358, 6.251], [6.757, 5.049, 8.444], [0.905, 9.252, 9.879], [6.169, 8.656, 5.747], [4.841, 9.188, 7.93], [3.452, 5.485, 14.21], [6.81, 3.437, 15.255], [3.032, 5.545, 5.322], [8.821, 7.913, 5.623], [7.364, 7.682, 6.291], [7.902, 3.769, 6.476], [3.221, 3.87, 14.331], [3.258, 2.068, 10.481], [0.332, 0.782, 6.366], [10.494, 8.426, 7.656], [4.246, 2.094, 9.209], [10.331, 9.633, 8.745], [9.469, 2.91, 8.472], [9.371, 4.014, 10.934], [4.723, 3.605, 9.072], [5.053, 5.826, 10.523], [5.412, 0.97, 9.452], [10.488, 4.592, 6.767], [1.016, 7.548, 5.357], [10.297, 3.423, 9.765], [3.54, 8.05, 5.985], [9.413, 3.357, 6.911], [7.794, 9.89, 14.78], [9.031, 9.829, 15.848], [0.295, 0.471, 7.969], [8.791, 9.71, 9.224], [10.304, 8.426, 6.026], [8.03, 9.088, 13.344], [1.853, 0.997, 5.93], [2.215, 9.455, 10.792], [6.722, 3.821, 10.729], [1.852, 1.789, 11.253], [7.835, 2.915, 12.821], [1.372, 0.725, 16.192], [9.912, 2.078, 6.044], [6.963, 6.157, 5.987], [4.984, 4.404, 16.866], [0.846, 4.591, 9.252], [3.625, 4.202, 6.088], [1.872, 6.428, 7.488], [1.865, 0.233, 11.699], [7.741, 8.437, 9.404], [3.628, 9.672, 10.053], [5.784, 4.676, 9.707], [2.73, 1.599, 15.795], [3.558, 1.579, 7.858], [3.666, 2.724, 5.399], [1.912, 2.713, 12.52], [5.053, 9.886, 9.349], [2.532, 6.046, 12.93], [4.324, 0.111, 5.784], [2.386, 6.914, 6.004], [5.187, 4.408, 6.456], [7.48, 7.823, 7.89], [1.855, 7.549, 13.045], [4.714, 9.126, 6.328], [2.556, 3.998, 7.312], [8.979, 6.665, 14.682], [7.96, 4.099, 11.738], [6.9, 2.365, 14.034], [0.486, 1.099, 14.881], [6.7, 4.818, 6.833], [1.29, 4.928, 7.724], [2.334, 8.37, 14.324], [8.269, 7.703, 10.728], [6.433, 5.733, 22.613], [1.183, 8.487, 20.853], [9.912, 5.367, 15.849], [1.175, 5.759, 20.661], [2.786, 4.57, 19.023], [0.596, 2.125, 10.3], [10.26, 4.254, 19.142], [4.687, 8.489, 20.841], [4.685, 0.514, 20.656], [6.433, 0.483, 22.609], [2.762, 7.051, 18.274], [2.93, 5.734, 22.607], [9.936, 9.607, 21.15], [8.181, 1.77, 22.246], [1.368, 9.637, 16.64], [8.182, 7.019, 22.243], [1.346, 2.982, 18.509], [6.488, 4.669, 18.987], [4.985, 5.75, 13.863], [4.683, 1.772, 22.24], [4.682, 3.238, 20.85], [4.515, 5.788, 18.28], [0.619, 7.088, 16.639], [9.933, 8.172, 22.678], [0.625, 1.532, 17.412], [8.054, 0.714, 18.644], [6.431, 8.174, 22.665], [2.695, 7.908, 16.312], [4.683, 7.024, 22.234], [7.717, 0.997, 14.433], [6.431, 2.924, 22.674], [8.268, 5.01, 17.052], [1.179, 3.235, 20.85], [9.93, 5.73, 22.613], [8.189, 8.484, 20.853], [8.852, 7.265, 12.817], [9.928, 4.354, 21.143], [9.929, 2.922, 22.671], [6.05, 7.114, 18.719], [7.978, 7.9, 17.309], [7.924, 6.287, 18.615], [2.929, 4.355, 21.143], [9.639, 9.867, 18.865], [2.936, 8.174, 22.664], [4.698, 0.926, 18.495], [9.936, 0.482, 22.622], [1.07, 5.956, 18.524], [9.86, 7.043, 18.798], [2.93, 2.923, 22.67], [2.936, 9.606, 21.139], [8.188, 0.508, 20.665], [4.684, 5.759, 20.658], [1.006, 4.476, 17.071], [1.181, 1.77, 22.242], [2.937, 0.482, 22.607], [6.446, 9.4, 15.486], [10.301, 4.008, 14.58], [6.515, 9.914, 18.834], [6.804, 3.311, 17.423], [6.433, 4.355, 21.144], [8.179, 3.231, 20.85], [1.18, 7.021, 22.242], [8.379, 2.035, 17.247], [5.487, 1.717, 16.834], [8.18, 5.758, 20.661], [9.873, 8.655, 17.282], [6.491, 2.0, 19.054], [3.041, 1.896, 18.744], [1.178, 0.512, 20.661], [4.181, 9.678, 17.575], [6.439, 9.607, 21.139], [5.924, 8.62, 17.249], [4.676, 7.204, 16.609], [0.28, 7.484, 12.716], [3.419, 6.404, 11.111], [5.338, 2.098, 13.69], [2.728, 6.073, 15.51], [4.442, 2.704, 15.5], [9.312, 1.435, 15.689], [1.354, 2.844, 14.397], [6.114, 5.324, 15.252], [7.456, 9.734, 11.655], [5.848, 5.92, 12.264], [2.523, 8.128, 11.644], [7.791, 5.564, 12.392], [3.915, 2.91, 12.687]]}, "structure_after_r2SCAN": {"cell_angstrom": [10.5, 10.5, 28.0], "elements": "O O Si O O O O Si O O O Si O O O Si O Si Si O O O O O O O Si O Si Si O O O Si O O Si O Si O Si O O O O Si O O Si O Si O O O O Si O O Si O O Si Si O O Si Si O Si Si O O O O Hf O O O O O O O O O Hf Hf O Hf Hf O O Hf O Hf O O O Hf O Hf Hf O O O O O O Hf Hf O O O Hf Hf O O Hf O Hf O O Hf O O O Hf O O O O Hf Hf O Hf O O O Hf O O O O Hf Hf O O Li O O Sc Li Sc Li Li Li O O Li", "tags": "10001001100001100100101100100110101011111001100111110011100001001111001122121112221222121112211211212121222122111212121122221221111222112111212111111111111111", "positions_angstrom": [[6.359, 9.136, 10.006], [10.329, 9.98, 5.548], [3.38, 1.358, 6.251], [6.757, 5.049, 8.444], [0.941, 9.228, 9.844], [6.169, 8.656, 5.747], [4.841, 9.188, 7.93], [3.463, 5.315, 14.181], [6.824, 3.222, 15.218], [3.032, 5.545, 5.322], [8.821, 7.913, 5.623], [7.364, 7.682, 6.291], [7.902, 3.769, 6.476], [3.199, 3.707, 14.324], [3.278, 2.045, 10.5], [0.332, 0.782, 6.366], [10.494, 8.426, 7.656], [4.252, 2.088, 9.212], [10.331, 9.633, 8.745], [9.469, 2.91, 8.472], [9.394, 3.91, 10.961], [4.723, 3.605, 9.072], [5.098, 5.811, 10.531], [5.418, 0.961, 9.435], [10.488, 4.592, 6.767], [1.016, 7.548, 5.357], [10.32, 3.385, 9.76], [3.54, 8.05, 5.985], [9.413, 3.357, 6.911], [7.735, 9.696, 14.788], [8.94, 9.691, 15.899], [0.295, 0.471, 7.969], [8.803, 9.68, 9.244], [10.304, 8.426, 6.026], [8.03, 8.869, 13.387], [1.853, 0.997, 5.93], [2.233, 9.397, 10.789], [6.746, 3.772, 10.702], [1.855, 1.731, 11.238], [7.786, 2.742, 12.772], [1.328, 0.532, 16.175], [9.912, 2.078, 6.044], [6.963, 6.157, 5.987], [4.984, 4.167, 16.831], [0.845, 4.578, 9.253], [3.625, 4.202, 6.088], [1.872, 6.428, 7.488], [1.874, 0.176, 11.691], [7.748, 8.41, 9.413], [3.658, 9.643, 10.083], [5.803, 4.654, 9.709], [2.676, 1.436, 15.798], [3.558, 1.579, 7.858], [3.666, 2.724, 5.399], [1.854, 2.618, 12.53], [5.065, 9.876, 9.352], [2.589, 5.927, 12.886], [4.324, 0.111, 5.784], [2.386, 6.914, 6.004], [5.187, 4.408, 6.456], [7.48, 7.823, 7.89], [1.897, 7.425, 13.018], [4.714, 9.126, 6.328], [2.556, 3.998, 7.312], [9.074, 6.546, 14.703], [7.968, 3.968, 11.741], [6.855, 2.174, 13.981], [0.433, 0.948, 14.883], [6.7, 4.818, 6.833], [1.29, 4.928, 7.724], [2.387, 8.228, 14.306], [8.231, 7.656, 10.749], [6.469, 5.503, 22.551], [1.219, 8.257, 20.791], [9.925, 5.153, 15.829], [1.211, 5.529, 20.599], [2.819, 4.342, 18.955], [0.639, 2.079, 10.242], [10.305, 4.039, 19.074], [4.723, 8.259, 20.779], [4.721, 0.284, 20.594], [6.469, 0.253, 22.547], [2.784, 6.83, 18.254], [2.966, 5.504, 22.545], [9.972, 9.377, 21.088], [8.217, 1.54, 22.184], [1.337, 9.433, 16.575], [8.218, 6.788, 22.181], [1.397, 2.753, 18.457], [6.518, 4.436, 18.932], [5.006, 5.538, 13.855], [4.719, 1.541, 22.178], [4.718, 3.007, 20.788], [4.533, 5.564, 18.249], [0.661, 6.876, 16.619], [9.969, 7.941, 22.616], [0.616, 1.282, 17.444], [8.095, 0.476, 18.571], [6.467, 7.944, 22.603], [2.707, 7.727, 16.301], [4.719, 6.794, 22.172], [7.639, 0.782, 14.367], [6.467, 2.694, 22.612], [8.275, 4.79, 16.993], [1.215, 3.004, 20.788], [9.966, 5.5, 22.551], [8.225, 8.254, 20.79], [8.902, 7.106, 12.845], [9.964, 4.123, 21.081], [9.965, 2.692, 22.608], [6.073, 6.887, 18.707], [7.978, 7.648, 17.248], [7.937, 6.053, 18.566], [2.965, 4.125, 21.081], [9.658, 9.61, 18.812], [2.972, 7.943, 22.602], [4.728, 0.684, 18.442], [9.972, 0.251, 22.56], [1.094, 5.728, 18.466], [9.871, 6.808, 18.734], [2.966, 2.693, 22.608], [2.972, 9.376, 21.077], [8.224, 0.278, 20.603], [4.72, 5.528, 20.595], [1.038, 4.229, 16.98], [1.217, 1.54, 22.18], [2.973, 0.252, 22.545], [6.382, 9.172, 15.454], [10.249, 3.855, 14.498], [6.542, 9.684, 18.774], [6.824, 3.074, 17.375], [6.469, 4.125, 21.082], [8.215, 3.0, 20.788], [1.216, 6.79, 22.18], [8.409, 1.832, 17.202], [5.486, 1.487, 16.774], [8.216, 5.528, 20.599], [9.867, 8.417, 17.227], [6.527, 1.761, 18.991], [3.091, 1.676, 18.698], [1.214, 0.282, 20.599], [4.174, 9.425, 17.559], [6.475, 9.376, 21.077], [5.929, 8.367, 17.228], [4.693, 6.953, 16.594], [0.322, 7.339, 12.696], [3.44, 6.315, 11.094], [5.285, 1.94, 13.661], [2.725, 5.914, 15.465], [4.409, 2.518, 15.496], [9.236, 1.244, 15.606], [1.32, 2.7, 14.421], [6.124, 5.092, 15.243], [7.342, 9.404, 11.728], [5.881, 5.811, 12.277], [2.528, 8.048, 11.618], [7.824, 5.421, 12.437], [3.866, 2.768, 12.7]]}, "run_times": ["melt and quench of 2 cells with the learned potential PET-MAD, 64 runs (158 atoms): 2,094 to 6,253 s each on 4 vCPUs (AMD EPYC, Intel Xeon).", "r²SCAN relaxation, 127 runs (158 atoms): 86 to 1,004 s each on 16 vCPUs (AMD EPYC, Intel Xeon).", "HSE06 single point, 4 runs (158 atoms): 359 to 595 s each on 16 vCPUs (AMD EPYC, Intel Xeon)."]}